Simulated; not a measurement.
{"formula": "YbOsB2", "space_group": "Pnma", "property": "electric field gradients and quadrupole couplings", "method": {"name": "r²SCAN", "program": "dft", "known_error": "These runs use the DFT code's usual PAW data, as the ground state did."}, "notes": ["The gradients are for atoms at rest. Vzz is the tensor's principal value of largest size. A coupling is the size of eQVzz/h, for the isotope's tabulated quadrupole moment Q (Stone, IAEA, INDC(NDS)-0833, 2021).", "Spin–orbit coupling is left out, which can move the gradients at and beside Yb and Os. In our tests it moved some heavy elements' by next to nothing, and Bi's in Bi₂Se₃ by over half.", "We haven't compared a gradient at Os with measurement, so the known error doesn't cover it.", "The gradients are those of the magnetic state, whose order, uneven filling of the orbitals or slight distortion can give a site a gradient or an asymmetry that the structure's symmetry forbids. Where it makes a site's atoms differ, the largest is given. An NQR line leaves out the hyperfine field of that order, which would split it.", "The remaining notes are on the crystal's structure and ground state.", "r²SCAN binds trivalent Yb too weakly, by about 0.6 eV for each Yb atom beyond its usual error, and divalent YbCl₂ by 0.4, in our tests against measurement. It also puts Yb's filled 4f levels too high, which narrows the gap of a compound of divalent Yb or closes it."], "caution": "Some of these results are doubtful; see the notes after them.", "values": {"sites": {"Yb": {"Vzz_1e21_V_per_m2": null}, "Os": {"Vzz_1e21_V_per_m2": 20.9, "asymmetry": 0.59, "Vzz_axis": "at 88° to its shortest bond (to B)", "isotope": "189Os", "quadrupole_coupling_size_MHz": 434, "highest_NQR_line_MHz": 229}, "B": {"Vzz_1e21_V_per_m2": -0.43, "asymmetry": 0.49, "isotope": "11B", "quadrupole_coupling_size_MHz": 0.424, "highest_NQR_line_MHz": 0.22}}}, "structure": {"cell": {"a": 5.813, "b": 5.234, "c": 6.31}, "sites": [["Yb", "4c", 0.0107, 0.25, 0.1625], ["Os", "4c", 0.1804, 0.25, 0.6874], ["B", "8d", 0.1349, 0.5769, 0.4618]], "relaxed_in": "r²SCAN", "starting_structure": "a calculated one from the Materials Project"}, "ground_state": {"method": "r²SCAN", "program": "dft", "energy_above_hull_meV_per_atom": 0, "magnetic_order": "antiferromagnetic", "kind_of_order_is_decided_in_this_method": false}, "notes_on_the_results": {"notes": ["In 10²¹ V/m², Vzz comes out as +7.27 (asymmetry 0.20) at Yb. That isn't given as a value, since the f shell may be partly filled, and this calculation can't be relied on for which of its orbitals are filled.", "By Löwdin's projections in the DFT code, Os's d orbitals hold 6.77 electrons, and dxy + dx²−y² − (dxz + dyz)/2 − dz² is −0.22, with z along the axis of Vzz. These counts move charge from anions to cations, so they compare only between sites with like neighbours, and to about 0.03 electron. A positive imbalance makes Vzz more positive, but uneven p orbitals, which aren't counted, often outweigh it.", "At B, a coarser mesh of k-points may change the gradient by up to a quarter, or by 0.04 × 10²¹ V/m² where it is small.", "The remaining notes are on the crystal's structure and ground state.", "The magnetic order is undecided, since the lowest states are too close to rank with confidence. Only some starts reach its moments, and DFT often gives such a metal moments that the real one lacks, so this one's may not be real.", "Spin–orbit coupling takes the ground state's density of states at the Fermi level from 0.22 to 0.54 per eV per atom. So large a change may come from a sharp peak, and is then unreliable.", "Spin–orbit coupling takes the ground state's largest spin moment from 0.21 to 0.13 μB."]}, "run_times": {"this_property": ["r²SCAN single point with electric field gradients (16 atoms, 1,008 k-points, spin-polarised): 2.3 min on 16 vCPUs (Intel Xeon).", "r²SCAN single point with electric field gradients on a coarser k-mesh as a check (16 atoms, 490 k-points, spin-polarised): 2.8 min on 4 vCPUs (Intel Xeon).", "r²SCAN single point (16 atoms, 490 k-points, spin-polarised): 8.1 min on 16 vCPUs (AMD EPYC).", "Together these used 3.0 vCPU-hours."]}}